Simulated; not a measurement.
{"formula": "Ba2Ti2Fe2As4O", "space_group": "I4/mmm", "property": "orbital make-up of the electronic states", "method": {"name": "r²SCAN, with Löwdin's projections of the states", "program": "our DFT code", "known_error": "In our tests on 61 crystals, our DFT code and VASP agreed within 0.05 eV on a centre and 1 point on a share nine times in ten, but another choice of orbitals often changes a share by 10 to 60% of itself, and typically moves a centre by 0.1 eV, or by 0.3 for an early metal's d and 0.7 for a metal's p."}, "notes": ["Our DFT code projects the states on free atoms' orbitals, made orthogonal by Löwdin's method, and our own script averages over energy, so counts and shares are approximate.", "A shell's centre is the mean energy of the middle 80% of its filled states, over all its element's atoms, and its marks are the means around their 10% and 90% points. Its count includes its share of the bonds, so a formally empty shell has one too.", "What a shell has below the lowest energy that is counted, as in the 2s bands of N, O and F, is left out, so its count can be short.", "Energies are from the Fermi level, and states are counted down to −12 eV, or −17 for Ba 5p and As 4s. A shell may have gaps between its marks, so its centre is a mean and needn't be a level. Weight in a distant band can pull a mark far out, and the centre too.", "Densities of states are of both spins, and are converged to about 5%, except beside narrow peaks and in dips. Those at the Fermi level are averaged over about 0.1 eV, so beside a steep edge they take in its tail.", "The rest of the states lies in shells that aren't named, such as most elements' outer s, or in no orbital, as between the atoms. Most metals' empty p shells aren't projected on, so their neighbours' counts and shares take in part of that weight.", "The empty d shell of Ba is projected on for the shares, and not for the counts.", "The d shell of Ba is wide enough to take in part of the neighbours' states, so its weight at the Fermi level can be too high.", "These states are calculated without spin–orbit coupling, which would split Ba 5p.", "The remaining notes are on the crystal's structure and ground state.", "In square sheets of Fe in tetrahedra, r²SCAN gives moments that are too large, and often a gap. Real crystals with such sheets are mostly metals, with smaller moments or, as in FeSe and LiFeAs, no magnetic order.", "r²SCAN can give a metal moments that are too large, or that the real one lacks, and can choose the wrong order."], "caution": "The crystal's structure or ground state is in some doubt; see the notes after the results.", "values": {"filled_shells": {"Ba 5p": {"electrons_per_atom": 6.0, "centre_eV": -14.11, "lower_mark_eV": -14.5, "upper_mark_eV": -13.3}, "Ti 3d": {"electrons_per_atom": 2.7, "centre_eV": -2.82, "lower_mark_eV": -7.5, "upper_mark_eV": -0.2}, "Fe 3d": {"electrons_per_atom": 6.7, "centre_eV": -2.84, "lower_mark_eV": -4.6, "upper_mark_eV": -0.6}, "As 4s": {"electrons_per_atom": 1.7, "centre_eV": -11.1, "lower_mark_eV": -12.0, "upper_mark_eV": -8.3}, "As 4p": {"electrons_per_atom": 4.3, "centre_eV": -3.02, "lower_mark_eV": -4.8, "upper_mark_eV": -1.2}, "O 2p": {"electrons_per_atom": 4.9, "centre_eV": -6.49, "lower_mark_eV": -7.6, "upper_mark_eV": -5.0}}, "states_at_the_fermi_level_per_eV_per_atom": 0.38, "mean_states_per_eV_per_atom_in_ranges_from_the_fermi_level": {"−1.5 to 0 eV": 0.49, "−0.3 to 0 eV": 0.44, "0 to 0.3 eV": 0.31, "0 to 1.5 eV": 0.75}, "shares_at_the_fermi_level_percent": {"Ti 3d": 64, "Fe 3d": 12, "As 4p": 11, "Ba 5d": 6, "O 2p": 1, "As 4s": 1, "the rest": 4}, "states_at_the_fermi_level_per_eV_per_atom_of_its_element": {"Ba 5d": 0.12, "Ti 3d": 1.35, "Fe 3d": 0.25, "As 4s": 0.01, "As 4p": 0.12, "O 2p": 0.063}}, "structure": {"cell": {"a": 4.032, "c": 27.969}, "sites": [["Ba", "4e", 0, 0, 0.1318], ["Ti", "4c", 0, 0.5, 0], ["Fe", "4d", 0, 0.5, 0.25], ["As", "4e", 0, 0, 0.2992], ["As", "4e", 0, 0, 0.4362], ["O", "2a", 0, 0, 0]], "relaxed_in": "r²SCAN", "starting_structure": "a measured one from the Crystallography Open Database"}, "ground_state": {"method": "r²SCAN", "program": "our DFT code", "energy_above_hull_meV_per_atom": 5, "magnetic_order": "antiferromagnetic"}, "notes_on_the_results": {"notes": ["Within 1.5 eV of the Fermi level the density of states, per eV and atom and averaged over about 0.1 eV, is highest (1.38) at the upper end of that range. Within 1.5 eV of the Fermi level it is lowest (0.30) at +0.20 eV.", "The remaining notes are on the crystal's structure and ground state.", "In its magnetic order, a distortion strains the crystal by up to 1.3%, which is averaged out in the structure that is given."]}, "run_times": {"this_property": ["Our DFT code, r²SCAN single point with density of states, 2 runs (22 atoms, 294 k-points, 12×12×12 k-mesh for the density of states, spin-polarised): 4.6 to 9.6 min each on 16 vCPUs.", "Of these, the runs added for the analysis of the shells used 2.6 vCPU-hours.", "Of these, the runs added for the analysis of the Fermi level used 74 vCPU-minutes."]}}